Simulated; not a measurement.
{"material": "amorphous SiO₂/largely crystalline HfO₂ with an oxide layer of 75% P and 25% Pa", "family": "dipole layers between amorphous silica and largely crystalline hafnia", "design": {"dopant": "P", "codopant": "Pa", "share": 25}, "added_cations_1e14_per_cm2": {"P": 5.44, "Pa": 1.81}, "method": "Learned potentials made this structure. NEP89 quenched the two films, and PET-MAD relaxed them, and then, with every mass set to 25 u, melted the middle of the stack at 5000 K, held it at 3200 K for 4.5 ps, cooled it to 1400 K in 9 ps and then to 100 K, and relaxed it. r²SCAN at 500 eV (PAW, Γ point, dipole correction) then relaxed it for up to 12 steps, towards 0.12 eV/Å. Atoms tagged 0 stayed where the potentials put them, and those tagged 2 moved as one body. The undoped stacks' and crystalline oxides' values were calculated beforehand in the DFT code, with the same PAW files. A threshold shift is the vacuum step of a blank, which is the same stack with a layer of HfO₂, less this stack's. In trials with P alone, no chain of bonds joined the silica to the hafnia in 3 of 16 cells. The shift of such a cell is that of two separate faces with the oxide between them, and not of a bonded gate stack.", "check_against_measurements": "This method missed its check: for six elements, differences between mean shifts were 0.32 V off, where 0.25 was allowed and predicting no change gives 0.44. That supports a large change's direction, and not its size. The other quantities are unchecked. No measured shift was compared for P. No measured shift was compared for Pa.", "limits": "There is no silicon channel, gate metal or fixed charge, and the layer was put at the interface by hand. The potentials have no explicit long-range electrostatics. PET-MAD's energies favour large dipoles more than r²SCAN's do, so it probably exaggerates differences between layers. The slab's free faces can set its gap. The melt's height is fixed by an assumed volume for each oxide, which the added thickness mostly repeats.", "note": "This is one small glass. Its step scatters from glass to glass by 0.6 to 1.2 V, depending on the layer, so only the mean of many is a prediction. A state's shares are as the DFT code divides it among the atoms, and another division would give other shares.", "zero_of_the_shifts": "The blank only adds HfO₂ to HfO₂, which should shift nothing, yet its vacuum step lies 0.26 ± 0.05 V from that of the stack with no layer, for an unknown cause. So the zero of these shifts is unsure by about that much, and those from the blank were mostly more negative than the measured ones.", "threshold_shift_of_all_cells_V": {"mean": -0.594, "standard_error": 0.094, "cells": 126, "mean_from_the_stack_with_no_layer": -0.326}, "r2SCAN": {"vacuum_step_hafnia_less_silica_eV": -1.891, "slab_gap_eV": 3.58, "highest_filled_state_shares": {"Si": 0.0, "O": 0.94, "Hf": 0.06, "P": 0.0, "Pa": 0.0}, "lowest_empty_state_shares": {"Si": 0.0, "O": 0.11, "Hf": 0.01, "P": 0.0, "Pa": 0.88}, "threshold_shift_V": 0.473, "largest_force_left_eV_per_angstrom": 0.675, "dopants": {"P": {"effective_coordination_number": 3.92, "oxygen_bond_angstrom": 1.538, "share_of_its_oxygens_on_Si": 0.17, "share_of_its_oxygens_on_Hf": 0.62}, "Pa": {"effective_coordination_number": 4.66, "oxygen_bond_angstrom": 2.118, "share_of_its_oxygens_on_Si": 0.22, "share_of_its_oxygens_on_Hf": 0.33}}, "Si_O_Si_bridges": 45, "oxygens_on_one_Si": 6, "O_O_bonds": 0}, "structure_from_the_learned_potentials": {"cell_angstrom": [10.5, 10.5, 30.0], "elements": "Si O O Si Si Si Si O O Si Si O Si O O O O O O Si O O Si O O O O Si O Si O Si O O O O O O Si O O O Si O Si O Si Si O Si O Si Si O O Si O O O O O O O Si O Si O O O O O O O O O Hf Hf Hf O O O Hf O Hf O Hf O Hf Hf Hf O O O Hf O O Hf Hf O O Hf Hf O O O Hf O O Hf O O Hf O O O O O Hf Hf O O Hf O O Hf O O Hf Hf O O O O O O O O O O O Hf O O O O P O P O O O P O Pa P O O P O O O O O O O P O O O Pa O O", "tags": "0001100000110101011101100110010111110111010011111000110111100100101010101212122222122221221121121121212111221112112121221122122221112112112111221111111111111111111111111111", "positions_angstrom": [[0.76, 0.581, 5.797], [4.452, 4.374, 7.963], [8.65, 3.185, 6.686], [4.021, 2.852, 13.22], [10.23, 4.816, 10.311], [4.683, 7.5, 6.497], [5.706, 1.906, 5.89], [0.191, 9.733, 6.504], [2.17, 0.05, 5.145], [8.631, 1.666, 6.097], [6.203, 6.921, 10.461], [4.621, 6.905, 10.151], [9.533, 9.768, 7.647], [0.038, 5.177, 16.944], [4.379, 6.017, 5.884], [1.006, 3.941, 10.879], [1.183, 1.844, 6.723], [1.725, 0.715, 10.488], [9.39, 4.944, 11.696], [7.949, 1.576, 11.299], [5.341, 3.475, 5.625], [5.562, 9.878, 8.973], [6.71, 4.247, 12.178], [3.704, 10.429, 7.4], [3.813, 7.754, 7.853], [4.287, 10.012, 11.189], [0.179, 6.347, 9.993], [9.352, 4.511, 7.29], [2.787, 3.875, 5.986], [2.338, 4.495, 11.652], [4.206, 8.718, 5.506], [9.275, 4.435, 13.253], [10.25, 9.978, 9.13], [6.642, 2.949, 15.517], [9.714, 2.927, 13.496], [6.83, 0.566, 10.71], [7.197, 1.58, 5.347], [6.457, 8.419, 11.078], [3.218, 4.354, 9.021], [6.484, 5.652, 11.4], [8.646, 0.603, 7.34], [3.544, 4.124, 10.587], [1.56, 3.396, 6.934], [2.054, 3.38, 8.479], [3.326, 7.212, 9.26], [2.771, 3.902, 13.094], [1.198, 7.116, 10.973], [3.308, 0.812, 10.921], [2.203, 8.066, 10.099], [7.62, 7.162, 7.645], [9.89, 1.242, 5.104], [4.726, 0.668, 8.43], [5.811, 9.823, 10.582], [3.52, 1.659, 12.26], [8.622, 8.436, 7.642], [0.114, 0.398, 10.429], [7.132, 6.788, 9.141], [4.008, 1.495, 9.605], [5.336, 3.624, 12.731], [9.582, 4.357, 8.886], [0.354, 4.46, 6.655], [10.436, 10.219, 11.905], [4.675, 0.869, 5.17], [4.265, 4.461, 6.339], [9.413, 1.516, 10.522], [3.661, 10.243, 5.775], [2.56, 5.83, 8.933], [8.454, 5.859, 7.061], [2.116, 6.091, 11.833], [5.608, 1.663, 7.507], [7.392, 3.101, 11.223], [6.298, 7.531, 6.758], [4.326, 10.187, 19.094], [6.483, 1.599, 24.894], [4.205, 6.58, 19.051], [5.045, 1.598, 23.368], [5.58, 1.528, 19.044], [10.3, 5.093, 23.364], [6.157, 10.346, 23.081], [8.928, 5.092, 24.832], [3.631, 6.853, 22.888], [10.295, 1.597, 23.365], [10.183, 1.633, 20.981], [5.042, 8.599, 23.374], [3.629, 10.351, 22.885], [7.63, 10.346, 24.466], [8.889, 3.337, 22.88], [0.259, 9.329, 15.694], [7.633, 6.845, 24.466], [7.633, 3.342, 24.464], [1.329, 9.163, 13.832], [9.884, 6.88, 19.257], [3.671, 8.603, 24.846], [0.537, 5.102, 19.108], [7.352, 5.021, 21.045], [8.883, 6.847, 22.881], [3.127, 6.861, 20.855], [8.342, 10.318, 20.892], [1.231, 8.598, 24.893], [9.96, 5.074, 21.186], [2.38, 6.847, 24.47], [8.502, 3.394, 20.767], [6.166, 3.346, 23.073], [9.923, 8.731, 21.176], [2.088, 8.618, 20.792], [3.257, 3.45, 20.813], [0.916, 3.345, 23.073], [6.488, 5.093, 24.894], [3.337, 10.295, 20.777], [6.579, 10.472, 19.94], [1.86, 7.049, 18.913], [2.382, 3.345, 24.467], [0.196, 7.836, 12.025], [1.393, 2.913, 19.545], [0.909, 6.847, 23.08], [4.608, 8.525, 21.183], [0.907, 10.348, 23.079], [8.495, 6.783, 20.767], [2.378, 10.348, 24.47], [8.923, 8.597, 24.836], [3.274, 7.084, 16.698], [5.932, 8.619, 19.536], [3.673, 1.598, 24.842], [3.638, 3.344, 22.884], [5.857, 4.975, 19.565], [6.158, 6.848, 23.082], [1.236, 5.095, 24.893], [10.294, 8.598, 23.366], [5.049, 5.095, 23.369], [6.851, 6.786, 19.435], [6.924, 3.163, 19.317], [1.363, 0.293, 19.612], [8.879, 10.348, 22.879], [4.584, 5.134, 21.248], [4.431, 3.364, 19.274], [6.483, 8.596, 24.896], [4.627, 1.546, 21.07], [7.373, 8.511, 21.076], [1.23, 1.601, 24.894], [7.748, 1.657, 21.302], [0.519, 8.664, 19.338], [10.374, 7.352, 15.746], [3.677, 5.096, 24.838], [8.923, 1.592, 24.839], [2.462, 4.956, 18.023], [9.867, 5.941, 15.794], [7.48, 1.038, 17.807], [2.985, 6.387, 17.938], [5.024, 1.737, 17.048], [0.149, 0.751, 15.086], [8.358, 5.829, 16.017], [8.06, 10.122, 17.713], [10.12, 5.343, 14.345], [8.749, 1.367, 14.714], [5.568, 1.821, 15.615], [8.844, 9.95, 16.407], [0.91, 9.248, 17.516], [1.065, 1.621, 20.305], [2.062, 5.152, 20.714], [9.247, 2.718, 16.341], [4.329, 2.27, 14.718], [6.228, 4.959, 17.57], [2.167, 1.626, 21.403], [8.02, 1.02, 12.804], [9.39, 3.907, 18.974], [0.098, 9.086, 12.943], [6.286, 0.612, 15.082], [9.394, 9.109, 13.855], [6.995, 9.034, 17.801], [7.89, 3.939, 17.147], [9.091, 9.922, 18.923], [7.661, 4.565, 13.459]]}, "structure_after_r2SCAN": {"cell_angstrom": [10.5, 10.5, 30.0], "elements": "Si O O Si Si Si Si O O Si Si O Si O O O O O O Si O O Si O O O O Si O Si O Si O O O O O O Si O O O Si O Si O Si Si O Si O Si Si O O Si O O O O O O O Si O Si O O O O O O O O O Hf Hf Hf O O O Hf O Hf O Hf O Hf Hf Hf O O O Hf O O Hf Hf O O Hf Hf O O O Hf O O Hf O O Hf O O O O O Hf Hf O O Hf O O Hf O O Hf Hf O O O O O O O O O O O Hf O O O O P O P O O O P O Pa P O O P O O O O O O O P O O O Pa O O", "tags": "0001100000110101011101100110010111110111010011111000110111100100101010101212122222122221221121121121212111221112112121221122122221112112112111221111111111111111111111111111", "positions_angstrom": [[0.76, 0.581, 5.797], [4.452, 4.374, 7.963], [8.65, 3.185, 6.686], [3.888, 2.854, 13.148], [10.18, 4.891, 10.303], [4.683, 7.5, 6.497], [5.706, 1.906, 5.89], [0.191, 9.733, 6.504], [2.17, 0.05, 5.145], [8.631, 1.666, 6.097], [6.156, 6.889, 10.446], [4.572, 6.888, 10.14], [9.533, 9.768, 7.647], [-0.642, 5.51, 16.999], [4.379, 6.017, 5.884], [0.951, 4.018, 10.862], [1.183, 1.844, 6.723], [1.729, 0.709, 10.343], [9.309, 5.022, 11.675], [7.944, 1.613, 11.169], [5.341, 3.475, 5.625], [5.559, 9.882, 8.981], [6.623, 4.15, 12.06], [3.704, 10.429, 7.4], [3.813, 7.754, 7.853], [4.273, 10.029, 11.19], [0.108, 6.436, 10.011], [9.352, 4.511, 7.29], [2.787, 3.875, 5.986], [2.285, 4.572, 11.615], [4.206, 8.718, 5.506], [9.209, 4.513, 13.227], [10.232, 9.941, 9.132], [5.999, 3.553, 15.692], [9.874, 3.098, 13.516], [6.866, 0.487, 10.749], [7.197, 1.58, 5.347], [6.414, 8.377, 11.077], [3.199, 4.382, 9.0], [6.409, 5.61, 11.391], [8.646, 0.603, 7.34], [3.501, 4.179, 10.573], [1.56, 3.396, 6.934], [2.054, 3.38, 8.479], [3.283, 7.222, 9.247], [2.716, 3.977, 13.046], [1.143, 7.205, 10.981], [3.276, 0.809, 10.874], [2.171, 8.101, 10.077], [7.62, 7.162, 7.645], [9.89, 1.242, 5.104], [4.726, 0.668, 8.43], [5.795, 9.794, 10.59], [3.341, 1.655, 12.225], [8.622, 8.436, 7.642], [0.12, 0.424, 10.371], [7.105, 6.77, 9.134], [4.038, 1.514, 9.608], [5.279, 3.468, 12.628], [9.582, 4.357, 8.886], [0.354, 4.46, 6.655], [10.521, 10.344, 11.894], [4.675, 0.869, 5.17], [4.265, 4.461, 6.339], [9.407, 1.534, 10.404], [3.661, 10.243, 5.775], [2.513, 5.847, 8.894], [8.454, 5.859, 7.061], [2.057, 6.162, 11.817], [5.608, 1.663, 7.507], [7.309, 3.106, 10.991], [6.298, 7.531, 6.758], [3.81, 10.651, 19.113], [5.891, 2.075, 24.893], [3.603, 6.908, 18.977], [4.453, 2.074, 23.367], [5.006, 2.032, 19.053], [9.708, 5.57, 23.363], [5.565, 10.823, 23.08], [8.336, 5.568, 24.831], [3.039, 7.33, 22.888], [9.703, 2.074, 23.364], [9.639, 2.054, 20.974], [4.45, 9.075, 23.373], [3.037, 10.827, 22.885], [7.038, 10.822, 24.465], [8.297, 3.814, 22.88], [0.061, 9.53, 15.74], [7.041, 7.322, 24.465], [7.041, 3.819, 24.463], [1.223, 9.291, 13.938], [9.296, 7.322, 19.286], [3.08, 9.079, 24.845], [-0.056, 5.512, 19.167], [6.781, 5.508, 20.998], [8.291, 7.324, 22.88], [2.608, 7.286, 20.826], [7.864, 10.844, 20.865], [0.639, 9.074, 24.892], [9.38, 5.523, 21.189], [1.788, 7.324, 24.47], [7.914, 3.864, 20.774], [5.574, 3.822, 23.072], [9.378, 9.189, 21.211], [1.553, 9.051, 20.802], [2.713, 3.916, 20.805], [0.324, 3.822, 23.072], [5.896, 5.57, 24.893], [2.778, 10.729, 20.785], [6.139, 11.062, 19.841], [1.294, 7.426, 18.971], [1.79, 3.822, 24.466], [0.191, 7.966, 12.062], [0.857, 3.353, 19.58], [0.317, 7.324, 23.079], [4.076, 9.008, 21.158], [0.315, 10.825, 23.079], [7.889, 7.3, 20.775], [1.786, 10.825, 24.469], [8.332, 9.074, 24.835], [2.552, 7.471, 16.677], [5.44, 9.218, 19.5], [3.081, 2.074, 24.841], [3.046, 3.82, 22.884], [5.329, 5.454, 19.491], [5.566, 7.325, 23.081], [0.644, 5.571, 24.892], [9.702, 9.075, 23.365], [4.457, 5.571, 23.368], [6.205, 7.341, 19.512], [6.374, 3.589, 19.302], [0.855, 0.745, 19.637], [8.287, 10.825, 22.878], [4.028, 5.597, 21.239], [3.87, 3.848, 19.229], [5.892, 9.073, 24.895], [4.05, 2.026, 21.047], [6.843, 9.084, 21.048], [0.639, 2.077, 24.894], [7.208, 2.133, 21.367], [-0.014, 9.073, 19.374], [9.95, 7.615, 15.732], [3.085, 5.573, 24.837], [8.331, 2.069, 24.838], [1.803, 5.341, 18.018], [9.388, 6.224, 15.711], [7.334, 1.536, 17.717], [2.348, 6.759, 17.931], [4.703, 1.904, 17.035], [0.022, 0.948, 15.171], [7.874, 6.095, 15.748], [7.747, 10.577, 17.653], [9.827, 5.588, 14.336], [8.699, 1.629, 14.667], [5.312, 2.17, 15.639], [8.59, 10.258, 16.4], [0.563, 9.583, 17.593], [0.538, 2.062, 20.336], [1.501, 5.595, 20.76], [8.784, 3.196, 16.057], [4.066, 2.31, 14.672], [5.988, 5.518, 17.646], [1.603, 2.082, 21.457], [8.104, 1.29, 12.732], [8.872, 4.25, 19.005], [0.06, 9.234, 12.962], [6.316, 1.162, 15.102], [9.301, 9.35, 13.784], [6.597, 9.575, 17.782], [7.493, 4.315, 17.113], [8.694, 10.324, 18.932], [7.589, 4.322, 13.363]]}, "run_times": ["melt and quench of 2 cells with the learned potential PET-MAD, 64 runs (172 atoms): 2,131 to 17,304 s each on 4 vCPUs (AMD EPYC, Intel Xeon).", "r²SCAN relaxation, 128 runs (172 atoms): 285 to 2,963 s each on 16 vCPUs (AMD EPYC, Intel Xeon).", "HSE06 single point, 4 runs (172 atoms): 396 to 627 s each on 16 vCPUs (AMD EPYC)."]}